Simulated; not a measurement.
{"formula": "Nb6CoGa", "space_group": "Pm-3", "property": "electric field gradients and quadrupole couplings", "method": {"name": "r²SCAN", "program": "dft", "known_error": "In our tests on 74 crystals, none a known magnet or with a U, 83 quadrupole couplings lay typically 10% from the measured ones, but small ones can be far off, and in four salts with nearly degenerate d orbitals Fe's Mössbauer splittings were mostly 1.6 to 3 times too large."}, "notes": ["The gradients are for atoms at rest. Vzz is the tensor's principal value of largest size. A coupling is the size of eQVzz/h, for the isotope's tabulated quadrupole moment Q (Stone, IAEA, INDC(NDS)-0833, 2021).", "The remaining notes are on the crystal's structure and ground state.", "r²SCAN puts the magnetic metals Cr, Fe and Co too low in energy beside many of their compounds, so one that has been made can seem unstable, most of all where that element is among its competing phases.", "r²SCAN can give a metal moments that are too large, or that the real one lacks, and can choose the wrong order."], "caution": "Some of these results are doubtful; see the notes after them.", "values": {"sites": {"Nb": {"Vzz_1e21_V_per_m2": 13.7, "asymmetry": 0.41, "Vzz_axis": "along ⟨100⟩ (towards a neighbouring Nb)", "isotope": "93Nb", "quadrupole_coupling_size_MHz": 106, "highest_NQR_line_MHz": 17.4}, "Co": {"Vzz_1e21_V_per_m2": 0.67, "asymmetry": 0.64, "isotope": "59Co", "quadrupole_coupling_size_MHz": 6.85, "highest_NQR_line_MHz": 1.4}, "Ga": {"Vzz_1e21_V_per_m2": -0.25, "asymmetry": 0.35, "isotope": "69Ga", "quadrupole_coupling_size_MHz": 1.03, "highest_NQR_line_MHz": 0.524}}}, "structure": {"cell": {"a": 5.116}, "sites": [["Nb", "6f", 0.2439, 0, 0.5], ["Co", "1a", 0, 0, 0], ["Ga", "1b", 0.5, 0.5, 0.5]], "relaxed_in": "r²SCAN", "starting_structure": "a calculated one from the Alexandria database"}, "ground_state": {"method": "r²SCAN", "program": "dft", "energy_above_hull_meV_per_atom": 47, "magnetic_order": "antiferromagnetic", "kind_of_order_is_decided_in_this_method": false}, "notes_on_the_results": {"notes": ["By Löwdin's projections, Nb's d orbitals hold 4.38 electrons, and dxy + dx²−y² − (dxz + dyz)/2 − dz² is −0.21, with z along the axis of Vzz. These counts move charge from anions to cations, so they compare only between sites with like neighbours, and to about 0.03 electron. A positive imbalance makes Vzz more positive, but uneven p orbitals, which aren't counted, often outweigh it.", "At Co and Ga, a coarser mesh of k-points may change the gradient by up to a quarter, or by 0.04 × 10²¹ V/m² where it is small.", "The gradients are those of the magnetic state, whose order, uneven filling of the orbitals or slight distortion can give a site a gradient or an asymmetry that the structure's symmetry forbids. Where it makes a site's atoms differ, the largest is given. Vzz runs from +12.1 to +13.7 at Nb and from −0.25 to +0.16 at Ga. An NQR line leaves out the hyperfine field of that order, which would split it.", "The remaining notes are on the crystal's structure and ground state.", "The magnetic order is undecided, since the lowest states are too close to rank with confidence.", "In its magnetic order, a distortion strains the crystal by up to 0.3%, which is averaged out in the structure that is given."]}, "run_times": {"this_property": ["r²SCAN single point with electric field gradients, 2 runs (32 atoms, spin-polarised): 1.7 min (112 k-points) and 3.0 min (192 k-points) on 16 vCPUs (AMD EPYC).", "r²SCAN single point (32 atoms, 256 k-points, spin-polarised): 6.4 min on 16 vCPUs (AMD EPYC).", "Together these used 3.0 vCPU-hours."]}}